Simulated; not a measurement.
{"formula": "K2YPaS4", "space_group": "P2/m", "property": "electric field gradients and quadrupole couplings", "method": {"name": "r²SCAN+rVV10", "program": "dft", "known_error": "In our tests on 74 crystals, none a known magnet or with a U, 83 quadrupole couplings lay typically 10% from the measured ones, but small ones can be far off, and in four salts with nearly degenerate d orbitals Fe's Mössbauer splittings were mostly 1.6 to 3 times too large."}, "notes": ["The gradients are for atoms at rest. Vzz is the tensor's principal value of largest size. A coupling is the size of eQVzz/h, for the isotope's tabulated quadrupole moment Q (Stone, IAEA, INDC(NDS)-0833, 2021). A site's number counts its element's sites in the structure's order.", "Spin–orbit coupling is left out, which can move the gradients at and beside Pa. In our tests it moved some heavy elements' by next to nothing, and Bi's in Bi₂Se₃ by over half.", "The gradients are those of the magnetic state, whose order, uneven filling of the orbitals or slight distortion can give a site a gradient or an asymmetry that the structure's symmetry forbids. Where it makes a site's atoms differ, the largest is given. An NQR line leaves out the hyperfine field of that order, which would split it.", "The remaining notes are on the crystal's structure and ground state.", "Few compounds of Pa have been made, so a missing competing phase is likelier than usual.", "A partly filled 5f shell has several states in r²SCAN, and a calculation can end in one that is up to 0.1 eV per atom above the lowest, with another gap and another ranking of the magnetic orders.", "r²SCAN puts the filled 5f levels of protactinium too high and the empty ones too low, which can close a gap.", "r²SCAN+rVV10 can give a metal moments that are too large, or that the real one lacks, and can choose the wrong order."], "caution": "Some of these results are doubtful; see the notes after them.", "values": {"sites": {"K1": {"Vzz_1e21_V_per_m2": -1.84, "asymmetry": 0.11, "Vzz_axis": "at 46° to its shortest bond (to S)", "isotope": "39K", "quadrupole_coupling_size_MHz": 2.69, "highest_NQR_line_MHz": 1.35}, "K2": {"Vzz_1e21_V_per_m2": -1.75, "asymmetry": 0.08, "Vzz_axis": "at 46° to its shortest bond (to S)", "isotope": "39K", "quadrupole_coupling_size_MHz": 2.55, "highest_NQR_line_MHz": 1.28}, "Y": {"Vzz_1e21_V_per_m2": 1.4, "asymmetry": 0.0}, "Pa": {"Vzz_1e21_V_per_m2": null}, "S1": {"Vzz_1e21_V_per_m2": -0.93, "asymmetry": 0.69, "isotope": "33S", "quadrupole_coupling_size_MHz": 1.56, "highest_NQR_line_MHz": 0.837}, "S2": {"Vzz_1e21_V_per_m2": 1.51, "asymmetry": 0.19, "isotope": "33S", "quadrupole_coupling_size_MHz": 2.54, "highest_NQR_line_MHz": 1.28}}}, "structure": {"cell": {"a": 7.025, "b": 4, "c": 7.68, "beta": 107.39}, "sites": [["K", "1a", 0, 0, 0], ["K", "1e", 0.5, 0.5, 0], ["Y", "1f", 0, 0.5, 0.5], ["Pa", "1g", 0.5, 0, 0.5], ["S", "2m", 0.2339, 0, 0.7069], ["S", "2n", 0.2597, 0.5, 0.2899]], "relaxed_in": "r²SCAN+rVV10", "starting_structure": "a calculated one from the Alexandria database"}, "ground_state": {"method": "r²SCAN+rVV10", "program": "dft", "energy_above_hull_meV_per_atom": 51, "magnetic_order": "antiferromagnetic"}, "notes_on_the_results": {"notes": ["In 10²¹ V/m², Vzz comes out as +18.2 (asymmetry 0.01) at Pa. That isn't given as a value, since the f shell may be partly filled, and this calculation can't be relied on for which of its orbitals are filled.", "At Y, S1 and S2, a coarser mesh of k-points may change the gradient by up to a quarter, or by 0.04 × 10²¹ V/m² where it is small.", "The remaining notes are on the crystal's structure and ground state.", "The ground state's moments on protactinium are the spins alone, without the orbital moments that spin–orbit coupling brings. The real moments on protactinium, and their order, may be quite different, or they may vanish."]}, "run_times": {"this_property": ["r²SCAN+rVV10 single point with electric field gradients, 2 runs (16 atoms, spin-polarised): 2.2 min (240 k-points) and 2.2 min (468 k-points) on 16 vCPUs (Intel Xeon)."]}}